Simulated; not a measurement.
{"formula": "Y4RhZn3", "space_group": "P4/mmm", "property": "orbital make-up of the electronic states", "method": {"name": "r²SCAN, with Löwdin's projections of the states", "program": "our DFT code", "known_error": "In our tests on 61 crystals, our DFT code and VASP agreed within 0.05 eV on a centre and 1 point on a share nine times in ten, but another choice of orbitals often changes a share by 10 to 60% of itself, and typically moves a centre by 0.1 eV, or by 0.3 for an early metal's d and 0.7 for a metal's p."}, "notes": ["Our DFT code projects the states on free atoms' orbitals, made orthogonal by Löwdin's method, and our own script averages over energy, so counts and shares are approximate.", "A shell's centre is the mean energy of the middle 80% of its filled states, over all its element's atoms, and its marks are the means around their 10% and 90% points. Its count includes its share of the bonds, so a formally empty shell has one too.", "In our tests against measurement (in arXiv:1505.05245 and arXiv:2007.11150), r²SCAN put the d states of Zn and Cd 1.6 to 3.2 eV too high.", "Energies are from the Fermi level, and states are counted down to −12 eV, or −17 for Y 4d and Zn 3d. A shell may have gaps between its marks, so its centre is a mean and needn't be a level. Weight in a distant band can pull a mark far out, and the centre too.", "Densities of states are of both spins, and are converged to about 5%, except beside narrow peaks and in dips. Those at the Fermi level are averaged over about 0.1 eV, so beside a steep edge they take in its tail.", "The rest of the states lies in shells that aren't named, such as most elements' outer s, or in no orbital, as between the atoms. Most metals' empty p shells aren't projected on, so their neighbours' counts and shares take in part of that weight.", "The d shell of Y is wide enough to take in part of the neighbours' states, so its weight in the filled states and at the Fermi level can be too high."], "structure": {"cell": {"a": 3.521, "c": 14.139}, "sites": [["Y", "2g", 0, 0, 0.1165], ["Y", "2g", 0, 0, 0.3725], ["Rh", "1c", 0.5, 0.5, 0], ["Zn", "1d", 0.5, 0.5, 0.5], ["Zn", "2h", 0.5, 0.5, 0.2471]], "relaxed_in": "r²SCAN", "starting_structure": "a calculated one from the Alexandria database"}, "values": {"filled_shells": {"Y 4d": {"electrons_per_atom": 2.4, "centre_eV": -1.89, "lower_mark_eV": -4.5, "upper_mark_eV": -0.3}, "Rh 4d": {"electrons_per_atom": 8.4, "centre_eV": -2.35, "lower_mark_eV": -3.1, "upper_mark_eV": -1.3}, "Zn 3d": {"electrons_per_atom": 9.9, "centre_eV": -7.24, "lower_mark_eV": -7.3, "upper_mark_eV": -7.1}}, "states_at_the_fermi_level_per_eV_per_atom": 0.7, "mean_states_per_eV_per_atom_in_ranges_from_the_fermi_level": {"−1.5 to 0 eV": 0.64, "−0.3 to 0 eV": 0.65, "0 to 0.3 eV": 0.77, "0 to 1.5 eV": 0.64}, "shares_at_the_fermi_level_percent": {"Y 4d": 69, "Rh 4d": 8, "Zn 3d": 1, "the rest": 22}, "states_at_the_fermi_level_per_eV_per_atom_of_its_element": {"Y 4d": 0.97, "Rh 4d": 0.43, "Zn 3d": 0.019}}, "ground_state": {"method": "r²SCAN", "program": "our DFT code", "energy_above_hull_meV_per_atom": 12, "magnetic_order": "none"}, "notes_on_the_results": {"notes": ["Within 1.5 eV of the Fermi level the density of states, per eV and atom and averaged over about 0.1 eV, is highest (1.00) at the upper end of that range. Within 1.5 eV of the Fermi level it is lowest (0.41) at +0.95 eV."]}, "run_times": {"this_property": ["Our DFT code, r²SCAN single point with density of states (8 atoms, 300 k-points, 1,805-point k-mesh for the density of states): 13 s on 16 vCPUs (AMD EPYC)."]}}